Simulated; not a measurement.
{"formula": "VIrZn2", "space_group": "F-43m", "property": "band gap under pressure", "method": {"name": "r²SCAN, from cells of slightly less and more volume with the shape and atoms relaxed, at 0 K", "program": "dft", "known_error": "In our tests of r²SCAN on nine mostly stiff crystals without moments, the gap's dE/d ln V was on average 1.0 eV from the measured one and its dE/dP 7 meV per GPa, though a soft crystal's error per GPa can be many times that."}, "notes": ["The slopes leave out spin–orbit coupling, which can change them.", "The remaining notes are on the crystal's structure and ground state.", "In an intermetallic compound, boride, carbide or silicide of a transition metal, the gap in r²SCAN can be too wide as well as too narrow."], "caution": "Some of these results are doubtful; see the notes after them.", "values": {"gap_slope_with_pressure_meV_per_GPa": -2.1, "gap_slope_with_log_volume_eV": 0.43, "least_direct_gap_slope_with_log_volume_eV": -1.06, "hydrostatic_bulk_modulus_GPa": 200}, "structure": {"cell": {"a": 6}, "sites": [["V", "4a", 0, 0, 0], ["Ir", "4c", 0.25, 0.25, 0.25], ["Zn", "4b", 0.5, 0.5, 0.5], ["Zn", "4d", 0.75, 0.75, 0.75]], "relaxed_in": "r²SCAN", "starting_structure": "a calculated one from the Open Quantum Materials Database"}, "ground_state": {"method": "r²SCAN", "program": "dft", "energy_above_hull_meV_per_atom": 74, "band_gap_eV": 0.33, "band_gap_with_spin_orbit_eV": 0.28, "magnetic_order": "none"}, "notes_on_the_results": {"notes": ["With 1% less and more volume (steps of 0.01 in ln V), and the shape and atoms relaxed, the pressure changes by +2.04 and −1.95 GPa, which is a bulk modulus of 200 GPa.", "The r²SCAN gap changes by −4 meV when squeezed and by +4 meV when stretched, so dE/d ln V is 0.43 eV and dE/dP is −2.1 meV per GPa.", "The least direct gap changes by +11 meV when squeezed and by −11 meV when stretched, so its dE/d ln V is −1.06 eV and its dE/dP is 5.3 meV per GPa.", "A slope of under 1 eV in the volume is within the method's error, so even its sign is unsure."]}, "run_times": {"this_property": ["r²SCAN relaxation in a fixed cell, 3 runs (4 atoms, 9×9×9 k-mesh, 1 step): 5 to 6 s each on 4 vCPUs (Intel Xeon), summing to 17 s.", "r²SCAN single point with band energies, 3 runs (4 atoms, 432 k-points, bands at 35 k-points): 6 to 7 s each on 4 vCPUs (Intel Xeon), summing to 20 s.", "Together these used 2.5 vCPU-minutes."]}}